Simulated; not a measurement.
{"formula": "Na3AmBi2", "space_group": "P-3m1", "property": "altermagnetism and spin splitting", "method": {"name": "r²SCAN+rVV10", "program": "dft", "known_error": "Its classing of a given order agreed with a second analysis for all 137 antiferromagnets in our tests, so it is as sure as the calculated order and structure."}, "notes": ["These values belong to the calculated collinear order, which may well not be the real one, and another order would have others.", "The values leave out spin–orbit coupling.", "The remaining notes are on the crystal's structure and ground state.", "Nearly all the compounds of Am from which the hull is built are copies of like elements' compounds, so a missing competing phase is likelier than usual.", "A partly filled 5f shell has several states in r²SCAN, and a calculation can end in one that is up to 0.1 eV per atom above the lowest, with another gap and another ranking of the magnetic orders. In our tests, r²SCAN's volumes for metals with moments on americium ran from 4 to 15% too large. In our tests against measurement, r²SCAN bound trivalent americium too weakly, by about 0.8 eV for each Am atom, and tetravalent by 0.4. So it can make americium divalent where it really isn't.", "The moments on americium are the spins alone, without the orbital moment. In trivalent americium, the usual kind, the orbital moment cancels the spin, so americium may really have no moment.", "DFT can miss strong correlation in the 5f bands of americium, so the real states at the Fermi level may be quite different.", "r²SCAN+rVV10 can give a metal moments that are too large, or that the real one lacks, and can choose the wrong order."], "values": {"is_altermagnet": false, "largest_spin_moment_within_a_sphere_μB": 6.56}, "structure": {"cell": {"a": 5.144, "c": 7.522}, "sites": [["Na", "1a", 0, 0, 0], ["Na", "2d", "1/3", "2/3", 0.1748], ["Am", "1b", 0, 0, 0.5], ["Bi", "2d", "1/3", "2/3", 0.7193]], "relaxed_in": "r²SCAN+rVV10", "starting_structure": "a guess, made by putting other elements into another crystal's structure, with its cell estimated from like compounds, by learned potentials and a fit to DFT's volumes"}, "ground_state": {"method": "r²SCAN+rVV10", "program": "dft", "energy_above_hull_meV_per_atom": 38, "magnetic_order": "antiferromagnetic"}, "notes_on_the_results": {"notes": ["In the calculated order, spins are parallel out to 5.14 Å, and opposed in all of the Am–Am pairs at 7.52 Å and in none at 8.91 Å. The real crystal's pattern can be another.", "It isn't an altermagnet, since a translation takes one spin's atoms to the other's, which makes the two spins' bands the same at every k-point. None of the orders that were searched is one.", "The remaining notes are on the crystal's structure and ground state.", "Spin–orbit coupling takes the ground state's density of states at the Fermi level from 0.43 to 0.55 per eV per atom."]}}